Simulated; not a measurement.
{"formula": "Li3Ca2RuO6", "space_group": "C2/m", "property": "orbital make-up of the electronic states", "method": {"name": "r²SCAN, with Löwdin's projections of the states", "program": "our DFT code", "known_error": "In our tests on 61 crystals, our DFT code and VASP agreed within 0.05 eV on a centre and 1 point on a share nine times in ten, but another choice of orbitals often changes a share by 10 to 60% of itself, and typically moves a centre by 0.1 eV, or by 0.3 for an early metal's d and 0.7 for a metal's p."}, "notes": ["Our DFT code projects the states on free atoms' orbitals, made orthogonal by Löwdin's method, and our own script averages over energy, so counts and shares are approximate.", "A shell's centre is the mean energy of the middle 80% of its filled states, over all its element's atoms, and its marks are the means around their 10% and 90% points. Its count includes its share of the bonds, so a formally empty shell has one too.", "What a shell has below the lowest energy that is counted, as in the 2s bands of N, O and F, is left out, so its count can be short.", "Energies are from the valence-band top, and states are counted down to −12 eV. A shell may have gaps between its marks, so its centre is a mean and needn't be a level. Weight in a distant band can pull a mark far out, and the centre too.", "The shares of the highest filled and the lowest empty state are means over any states that are degenerate with them. Those within 0.3 eV can differ, since a flatter band nearby can outweigh that state.", "The rest of the states lies in shells that aren't named, such as most elements' outer s, or in no orbital, as between the atoms. Most metals' empty p shells aren't projected on, so their neighbours' counts and shares take in part of that weight.", "The empty d shell of Ca is projected on for the shares, and not for the counts.", "The d shell of Ca is wide enough to take in part of the neighbours' states, so its weight in the filled states can be too high.", "The remaining notes are on the crystal's structure and ground state.", "r²SCAN can choose the wrong magnetic order, or give one to a crystal that really has none."], "caution": "The crystal's structure or ground state is in some doubt; see the notes after the results.", "values": {"filled_shells": {"Ru 4d": {"electrons_per_atom": 5.6, "centre_eV": -4.02, "lower_mark_eV": -5.3, "upper_mark_eV": -0.2}, "O 2p": {"electrons_per_atom": 5.2, "centre_eV": -2.35, "lower_mark_eV": -4.6, "upper_mark_eV": -0.9}}, "shares_within_0.3_eV_of_the_valence_band_top_percent": {"O 2p": 55, "Ru 4d": 39, "Ca 3d": 2, "the rest": 4}, "shares_within_0.3_eV_of_the_conduction_band_bottom_percent": {"Ru 4d": 63, "O 2p": 32, "Ca 3d": 2, "the rest": 4}, "shares_of_the_highest_filled_state_percent": {"O 2p": 59, "Ru 4d": 37, "Ca 3d": 1, "the rest": 3}, "shares_of_the_lowest_empty_state_percent": {"Ru 4d": 65, "O 2p": 27, "Ca 3d": 2, "the rest": 6}}, "structure": {"cell": {"a": 5.482, "b": 9.935, "c": 5.162, "beta": 108.27}, "sites": [["Li", "2a", 0, 0, 0], ["Li", "4g", 0, 0.3759, 0], ["Ca", "4h", 0, 0.1699, 0.5], ["Ru", "2d", 0, 0.5, 0.5], ["O", "4i", 0.2713, 0, 0.7317], ["O", "8j", 0.2115, 0.3593, 0.738]], "relaxed_in": "r²SCAN", "starting_structure": "a calculated one from the Alexandria database"}, "ground_state": {"method": "r²SCAN", "program": "our DFT code", "energy_above_hull_meV_per_atom": 35, "magnetic_order": "antiferromagnetic"}, "notes_on_the_results": {"notes": ["The remaining notes are on the crystal's structure and ground state.", "Without a U, the gap in r²SCAN of a compound with moments on an open d shell can be several times too narrow.", "The ground state leaves out spin–orbit coupling, which is strong on Ru, and can change or remove the moments, and with them the order and any gap."]}, "run_times": {"this_property": ["Our DFT code, r²SCAN single point with density of states, 2 runs (24 atoms, 100 k-points, 770-point k-mesh for the density of states, spin-polarised): 2.2 to 3.4 min each on 16 vCPUs (Intel Xeon).", "Of these, the runs added for the analysis of the shells (methods run: r²SCAN) used 54 vCPU-minutes.", "Of these, the runs added for the analysis of the band edges (methods run: r²SCAN) used 35 vCPU-minutes.", "A calculation may also rest on runs that weren't added for it."]}}